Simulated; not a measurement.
{"formula": "VCoRu2", "space_group": "P4/mmm", "property": "band gap", "method": {"name": "HSE06, without phonons or spin–orbit coupling", "program": "dft", "known_error": "In our tests HSE06 closed several narrow gaps, of up to 0.3 eV, and an optical one of 0.75 eV. A zero can also be false where the real crystal has a lower symmetry."}, "notes": ["The remaining notes are on the crystal's structure and ground state.", "r²SCAN puts the magnetic metals Cr, Fe and Co too low in energy beside many of their compounds, so one that has been made can seem unstable, most of all where that element is among its competing phases.", "r²SCAN can give a metal moments that are too large, or that the real one lacks, and can choose the wrong order."], "caution": "Some of these results are doubtful; see the notes after them.", "structure": {"cell": {"a": 3.746, "c": 3.604}, "sites": [["V", "1a", 0, 0, 0], ["Co", "1c", 0.5, 0.5, 0], ["Ru", "2e", 0, 0.5, 0.5]], "relaxed_in": "r²SCAN", "starting_structure": "a calculated one from the Alexandria database"}, "values": {"band_gap_eV": 0.0}, "ground_state": {"method": "r²SCAN", "program": "dft", "energy_above_hull_meV_per_atom": 117, "band_gap_eV": 0.0, "magnetic_order": "antiferromagnetic"}, "notes_on_the_results": {"notes": ["The moments change markedly in HSE06: one on V is 1.14 μB, against 0.00 μB in r²SCAN.", "In a metal a hybrid usually overstates the moments of d electrons, so the larger moment needn't be the right one.", "The remaining notes are on the crystal's structure and ground state.", "Another structure of this formula, one built by analogy in space group Fm-3m, lies 20 meV per atom below the crystal.", "In its magnetic order, a distortion strains the crystal by up to 0.6%, which is averaged out in the structure that is given."]}, "run_times": {"this_property": ["HSE06 single point with band energies (8 atoms, 144 k-points, bands at 9 k-points, spin-polarised): 2.3 min on 16 vCPUs (AMD EPYC).", "HSE06 single point (8 atoms, 144 k-points, spin-polarised): 2.5 min on 16 vCPUs (AMD EPYC).", "Together these used 77 vCPU-minutes."]}}